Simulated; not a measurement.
{"formula": "MnCoRuSb", "space_group": "F-43m", "property": "plasma frequency and Fermi velocity", "method": {"name": "r²SCAN", "program": "The DFT code and BoltzTraP2 26.3.1", "known_error": "In our tests on 28 metals, its plasma frequencies missed the measured ones by 13% in the median and were mostly too high, most of all in the magnets Fe and FeSn, at 1.7 and 2.6 times the measured."}, "notes": ["BoltzTraP2 interpolated the bands from 120 irreducible k-points. The sums over the Fermi surface are at 300 K, without spin–orbit coupling. The plasma frequency is Drude's, unscreened. All electrons are taken to have one mean free path λ, which isn't calculated. Correlations that make electrons heavier are left out.", "These are the figures of the magnetic order that is given, and can change much with that order.", "The remaining notes are on the crystal's structure and ground state.", "r²SCAN puts the magnetic metals Cr, Fe and Co too low in energy beside many of their compounds, so one that has been made can seem unstable, most of all where that element is among its competing phases.", "r²SCAN can give a metal moments that are too large, or that the real one lacks, and can choose the wrong order."], "values": {"plasma_frequency_eV": 4.24, "rms_fermi_velocity_1e5_m_per_s": 5.58, "resistivity_times_mean_free_path_1e-16_ohm_m2": 16.9, "spin_polarisation_of_current_percent": 97}, "structure": {"cell": {"a": 6.114}, "sites": [["Mn", "4a", 0, 0, 0], ["Co", "4c", 0.25, 0.25, 0.25], ["Ru", "4d", 0.75, 0.75, 0.75], ["Sb", "4b", 0.5, 0.5, 0.5]], "relaxed_in": "r²SCAN", "starting_structure": "a calculated one from the Open Quantum Materials Database"}, "ground_state": {"method": "r²SCAN", "program": "dft", "energy_above_hull_meV_per_atom": 43, "magnetic_order": "ferromagnetic"}, "notes_on_the_results": {"notes": ["The mean plasma frequency is 4.20 eV for the majority spin and 0.56 eV for the minority spin, which add in squares. In these sums the two spins have 0.29 and 0.02 states per eV and atom, with root-mean-square velocities of 5.73 and 2.86 × 10⁵ m/s. With one relaxation time, the current's spin polarisation is 97%, in favour of the majority spin."]}, "run_times": {"this_property": ["r²SCAN single point with band energies, 3 runs (4 atoms, 15×15×15 k-mesh, spin-polarised): from 22 s (bands at 56 k-points) to 40 s (bands at 320 k-points) on 4 vCPUs (AMD EPYC), summing to 88 s.", "BoltzTraP2, band interpolation and Boltzmann transport, 2 runs (4 atoms, 6 bands): 15 s (56 irreducible k-points) and 15 s (120 irreducible k-points) on 4 vCPUs (AMD EPYC).", "Together these used 7.9 vCPU-minutes."]}}